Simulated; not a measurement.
{"formula": "AgTaO3", "space_group": "P4/mbm", "property": "phonon spectrum", "method": {"name": "harmonic phonons by finite displacements in r²SCAN", "program": "Our DFT code for the forces and phonopy 4.13 for the interpolation, with our own scripts for the force constants and sums", "known_error": "In our tests of r²SCAN, 11 of 136 crystals with a measured structure had an imaginary mode, and in 7 crystals whose lowest mode was at 20i to 73i cm⁻¹, VASP's lay within 9 cm⁻¹ of it."}, "notes": ["The force constants are from frozen waves at 7 distinct wavevectors, on a superlattice that is at least 13 Å across.", "The LO–TO splitting is from Born charges and ε∞ found by perturbation theory in our DFT code with r²SCAN.", "The zone's boundary is listed only where a wave doubles the cell.", "The dispersion's lines are in the reciprocal axes of the conventional cell, and run from Γ up to the wave that doubles the primitive cell. A point with * is interpolated, which is least sure for the lowest branches, and can make a real mode imaginary. At ζ = 0 the longitudinal modes have their shift for that direction.", "A negative frequency is an imaginary one.", "The values leave out spin–orbit coupling.", "The remaining notes are on the crystal's structure and ground state.", "r²SCAN puts Cu's and Ag's filled d levels too high, so such a compound's gap is typically 0.8 to 1.5 eV too narrow, and can close."], "caution": "Some of these results are doubtful; see the notes after them.", "values": {"has_imaginary_modes": true, "most_imaginary_frequency_cm-1": -69, "most_imaginary_at": "Z", "highest_frequency_cm-1": 936, "optical_frequencies_at_gamma_cm-1": [-38, -38, 33, 48, 71, 71, 82, 106, 106, 121, 184, 184, 215, 227, 233, 233, 292, 292, 314, 314, 436, 493, 522, 522, 536, 620, 887], "frequencies_at_zone_boundary_cm-1": {"Z": [-69, -69, 35, 35, 60, 60, 91, 91, 96, 108, 152, 152, 207, 212, 250, 252, 255, 255, 294, 294, 407, 407, 410, 422, 503, 503, 577, 597, 854, 936], "A": [-61, -61, 31, 31, 55, 55, 81, 81, 82, 82, 216, 216, 217, 217, 292, 292, 304, 304, 323, 323, 352, 352, 428, 428, 483, 483, 604, 604, 901, 901], "X": [32, 32, 57, 57, 80, 80, 83, 83, 141, 141, 158, 158, 213, 213, 227, 227, 255, 255, 266, 266, 278, 278, 416, 416, 518, 518, 573, 573, 831, 831], "M": [34, 34, 36, 36, 64, 64, 83, 83, 103, 103, 131, 131, 132, 132, 189, 189, 255, 255, 313, 313, 313, 313, 418, 418, 506, 506, 516, 516, 830, 830], "R": [57, 57, 78, 78, 82, 82, 129, 129, 148, 148, 154, 154, 176, 176, 231, 231, 263, 263, 366, 366, 372, 372, 413, 413, 555, 555, 577, 577, 899, 899]}, "dispersion_cm-1": {"(ζ, 0, 0)": {"ζ = 0": [-38, 0, 0, 0, 33, 48, 62, 71, 82, 89, 106, 121, 184, 184, 215, 227, 227, 233, 292, 292, 309, 314, 392, 436, 493, 522, 536, 620, 764, 887], "ζ = 1/4*": [17, 35, 46, 58, 68, 77, 78, 83, 91, 108, 153, 158, 180, 184, 219, 234, 236, 241, 271, 283, 296, 307, 400, 430, 502, 532, 534, 609, 786, 871], "ζ = 1/2": [32, 32, 57, 57, 80, 80, 83, 83, 141, 141, 158, 158, 213, 213, 227, 227, 255, 255, 266, 266, 278, 278, 416, 416, 518, 518, 573, 573, 831, 831]}, "(ζ, ζ, 0)": {"ζ = 0": [-38, 0, 0, 0, 33, 48, 62, 71, 82, 89, 106, 121, 184, 184, 215, 227, 227, 233, 292, 292, 309, 314, 392, 436, 493, 522, 536, 620, 764, 887], "ζ = 1/4*": [6, 21, 42, 62, 66, 76, 81, 83, 88, 139, 139, 156, 159, 187, 221, 230, 241, 257, 258, 265, 303, 316, 406, 426, 506, 514, 528, 587, 815, 855], "ζ = 1/2": [34, 34, 36, 36, 64, 64, 83, 83, 103, 103, 131, 131, 132, 132, 189, 189, 255, 255, 313, 313, 313, 313, 418, 418, 506, 506, 516, 516, 830, 830]}, "(0, 0, ζ)": {"ζ = 0": [-38, -38, 0, 0, 0, 33, 71, 71, 82, 96, 106, 106, 184, 184, 215, 227, 233, 233, 292, 292, 314, 314, 390, 436, 493, 522, 522, 620, 789, 887], "ζ = 1/4*": [21, 21, 63, 63, 78, 78, 89, 92, 116, 116, 152, 156, 156, 178, 214, 233, 233, 239, 264, 264, 382, 382, 399, 429, 518, 518, 555, 605, 840, 915], "ζ = 1/2": [-69, -69, 35, 35, 60, 60, 91, 91, 96, 108, 152, 152, 207, 212, 250, 252, 255, 255, 294, 294, 407, 407, 410, 422, 503, 503, 577, 597, 854, 936]}}, "density_of_states": {"bin_width_cm-1": 50, "percent_of_modes": [4, 21, 8, 11, 10, 8, 5, 4, 7, 1, 6, 6, 1, 0, 0, 0, 2, 3, 1], "percent_imaginary": 0.5}, "mean_frequency_cm-1": null, "zero_point_energy_meV_per_atom": null, "vibrational_entropy_J_per_K_mol_atoms": null, "isochoric_heat_capacity_J_per_K_mol_atoms": null}, "structure": {"cell": {"a": 5.537, "c": 3.964}, "sites": [["Ag", "2c", 0, 0.5, 0.5], ["Ta", "2a", 0, 0, 0], ["O", "2b", 0, 0, 0.5], ["O", "4g", 0.2044, 0.7044, 0]], "relaxed_in": "r²SCAN", "starting_structure": "a calculated one from the Open Quantum Materials Database"}, "ground_state": {"method": "r²SCAN", "program": "our DFT code", "energy_above_hull_meV_per_atom": 2, "magnetic_order": "none"}, "notes_on_the_results": {"notes": ["There are imaginary modes at 3 of the 7 wavevectors that were calculated. The lowest calculated mode is 69i cm⁻¹ at Z. It has 97% of its kinetic energy on O. O moves furthest. So the crystal would distort at 0 K, unless zero-point motion prevents it. Heat can make such a structure stable, which harmonic phonons can't show.", "The optical frequencies at Γ are without the shift of the longitudinal modes, which takes none above the highest.", "The sums over the modes don't count as values, since they need every mode to be real. With every imaginary mode, which is 0.5% of all, taken as a real one of the same size, the sums over the zone give a mean frequency of 285 cm⁻¹, a zero-point energy of 53.0 meV per atom, and at 298 K an entropy of 27.9 and a heat capacity of 20.6 J/(K·mol of atoms). The lowest gap in the spectrum runs from 436 to 483 cm⁻¹."]}, "run_times": {"this_property": ["Our DFT code, r²SCAN single point, 9 runs (10 atoms, 256 k-points): 13 to 31 s each on 4 vCPUs (AMD EPYC), summing to 4.1 min.", "Our DFT code, r²SCAN single point, 27 runs: from 15 s (20 atoms, 128 k-points) to 69 s (40 atoms, 64 k-points) on 16 vCPUs (AMD EPYC), summing to 13 min.", "Our DFT code, r²SCAN DFPT permittivity and Born charges with their ground state (10 atoms, 175 k-points, further k-points of its own for the field's response): 11 s on 16 vCPUs (AMD EPYC).", "phonopy, phonon spectrum and thermal properties from given force constants (10 atoms): 2 s on 4 vCPUs (Intel Xeon).", "phonopy, phonon density of states from given force constants (10 atoms): 2 s on 4 vCPUs (Intel Xeon).", "phonopy, phonon dispersion from given force constants (10 atoms): 1 s on 4 vCPUs (Intel Xeon).", "Together these used 3.7 vCPU-hours."]}}